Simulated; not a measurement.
{"formula": "K3Mg2HgF9", "space_group": "P-3m1", "property": "orbital make-up of the electronic states", "method": {"name": "r²SCAN, with Löwdin's projections of the states", "program": "our DFT code", "known_error": "In our tests on 61 crystals, our DFT code and VASP agreed within 0.05 eV on a centre and 1 point on a share nine times in ten, but another choice of orbitals often changes a share by 10 to 60% of itself, and typically moves a centre by 0.1 eV, or by 0.3 for an early metal's d and 0.7 for a metal's p."}, "notes": ["Our DFT code projects the states on free atoms' orbitals, made orthogonal by Löwdin's method, and our own script averages over energy, so counts and shares are approximate.", "A shell's centre is the mean energy of the middle 80% of its filled states, over all its element's atoms, and its marks are the means around their 10% and 90% points. Its count includes its share of the bonds, so a formally empty shell has one too.", "What a shell has below the lowest energy that is counted, as in the 2s bands of N, O and F, is left out, so its count can be short.", "Energies are from the valence-band top, and states are counted down to −12 eV, or −17 for K 3p and Hg 5d. A shell may have gaps between its marks, so its centre is a mean and needn't be a level. Weight in a distant band can pull a mark far out, and the centre too.", "The shares of the highest filled and the lowest empty state are means over any states that are degenerate with them. Those within 0.3 eV can differ, since a flatter band nearby can outweigh that state.", "These states are calculated without spin–orbit coupling, which would split Hg 5d.", "The remaining notes are on the crystal's structure and ground state.", "The gap of a halide in r²SCAN is typically 25 to 35% too narrow, by our tests.", "With spin–orbit coupling a gap in r²SCAN is usually too narrow, so it needn't be nearer the real one than the gap without."], "caution": "Some of these results are doubtful; see the notes after them.", "structure": {"cell": {"a": 5.825, "c": 7.298}, "sites": [["K", "1a", 0, 0, 0], ["K", "2d", "1/3", "2/3", 0.3284], ["Mg", "2d", "1/3", "2/3", 0.8518], ["Hg", "1b", 0, 0, 0.5], ["F", "3e", 0.5, 0, 0], ["F", "6i", 0.1767, 0.8233, 0.6906]], "relaxed_in": "r²SCAN", "starting_structure": "a calculated one from the Alexandria database"}, "values": {"filled_shells": {"K 3p": {"electrons_per_atom": 6.0, "centre_eV": -10.54, "lower_mark_eV": -10.7, "upper_mark_eV": -10.3}, "Hg 5d": {"electrons_per_atom": 9.9, "centre_eV": -3.49, "lower_mark_eV": -4.9, "upper_mark_eV": -0.4}, "F 2p": {"electrons_per_atom": 5.8, "centre_eV": -1.99, "lower_mark_eV": -3.8, "upper_mark_eV": -0.9}}, "shares_within_0.3_eV_of_the_valence_band_top_percent": {"F 2p": 63, "Hg 5d": 35, "the rest": 2}, "shares_within_0.3_eV_of_the_conduction_band_bottom_percent": {"F 2p": 17, "the rest": 83}, "shares_of_the_highest_filled_state_percent": {"F 2p": 65, "Hg 5d": 34, "the rest": 1}, "shares_of_the_lowest_empty_state_percent": {"F 2p": 14, "the rest": 86}}, "ground_state": {"method": "r²SCAN", "program": "our DFT code", "energy_above_hull_meV_per_atom": 24, "magnetic_order": "none"}, "notes_on_the_results": {"notes": ["The highest energy at which K 3p holds most of the states is −10.24 eV, and the next band begins 5.10 eV above that.", "The rest of the states lies in shells that aren't named, such as most elements' outer s, or in no orbital, as between the atoms. At the conduction-band bottom it is so large that the named shells are a poor description. Most metals' empty p shells aren't projected on, so their neighbours' counts and shares take in part of that weight."]}, "run_times": {"this_property": ["Our DFT code, r²SCAN single point with density of states (15 atoms, 100 k-points, 968-point k-mesh for the density of states): 17 s on 16 vCPUs (Intel Xeon)."]}}